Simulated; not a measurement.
{"material": "amorphous Al₅₆B₂₉Ca₁₅ oxide", "family": "silicate glasses and oxynitrides", "design": {"base": "Al", "second": "B", "second_percent": 29, "third": "Ca", "third_percent": 15, "fourth": null, "fourth_percent": 0, "nitrogen": 0}, "nominal_atomic_percent": {"Al": 23.09, "B": 11.96, "Ca": 6.19, "O": 58.76}, "method": "One cell of this glass, which learned potentials quenched from the melt and DFT then relaxed. One cell's values scatter about the glass's. Springs kept the hot anions from pairing. So fast a quench leaves more disorder than a real glass has, and the composition may really crystallise or unmix. VASP then calculated the cells in r²SCAN+rVV10 at one k-point, without spin. A cell counts as relaxed if no force is over 0.15 eV/Å. A learned potential proposes how the ions follow a strain or a field, and directions in which it slides are pinned. That can leave one cell's modulus a fifth too high. The moduli are Voigt's averages, an upper bound. Neighbours are counted within 1.32 times the cation's usual distance to its three nearest anions, and their means are over the cations. The mean bond length averages each kind of bond's median. The formation energy is from the elements' crystals and molecules, whose runs had their own cutoff and k-meshes, with no correction. The electrons' responses are plain r²SCAN's. The spectrum is of independent electrons on a finer mesh, with the empty bands raised by HSE06's shift. Tauc's line is fitted where α is 30,000 to 200,000 per cm, and no gap is given where it ends well below the cells' lowest transitions. The index is at 633 nm, from ε∞ in a finite field, with that spectrum's dispersion.", "check_against_measurements": {"summary": "Against measurements on dense films and bulk glasses of oxides and oxynitrides, this method's mean error, and its root-mean-square error in a change, were: density 1% low and 5% (45 cases); Young's modulus 18% low and 21% (29 cases); index 1% high and 3% (34 cases); dielectric constant κ 3% low and 37% (76 cases); Tauc gap 13% low and 23% (31 cases, and 1 with no value). Over amorphous materials of all sorts, they were 1% high and 2% for 50 bond lengths, and 1% high and 13% for 53 coordination numbers. No formation energy or thermal conductivity was compared.", "properties": {"density": {"bar": "met", "least_change_taken_as_resolved": "12%"}, "Young's modulus": {"bar": "missed, with an error in a change of 21% (23% among films), against a bar of 11% and 64% for predicting no change", "least_change_taken_as_resolved": "26%"}, "refractive index": {"bar": "missed, with an error in a change of 4.1% among films, against a bar of 3.5% and 19% for predicting no change", "least_change_taken_as_resolved": "7%"}, "dielectric constant κ": {"bar": "missed, with an error in a change of 37% (45% among films), against a bar of 15% and 90% for predicting no change", "least_change_taken_as_resolved": "45%"}, "Tauc gap": {"bar": "missed, with an error in a change of 23%, against a bar of 9% and 39% for predicting no change", "least_change_taken_as_resolved": "26%"}, "mean bond length": {"bar": "missed, with an error in a change of 2.7% among films, against a bar of 2% and 22% for predicting no change", "least_change_taken_as_resolved": "4%"}, "mean coordination number": {"bar": "missed, with an error in a change of 13% (15% among films), against a bar of 10% and 69% for predicting no change", "least_change_taken_as_resolved": "17%"}}}, "atoms_in_the_cell": {"Al": 22, "B": 12, "Ca": 6, "O": 57}, "density_g_per_cm3": 2.88, "youngs_modulus_gpa": 100.643, "mean_coordination": 4.35, "mean_bond_length_angstrom": 1.845, "formation_energy_ev_per_atom": -3.053, "bulk_modulus_gpa": 74.058, "shear_modulus_gpa": 39.514, "failures": [], "structure_from_the_learned_potential": {"cubic_cell_side_angstrom": 10.267, "positions_angstrom": {"Al": [[7.985, 4.104, 7.673], [8.976, 2.105, 1.892], [0.253, 3.637, 6.633], [1.461, 1.459, 0.772], [9.437, 6.692, 6.76], [1.473, 6.223, 5.503], [6.045, 4.854, 2.592], [8.576, 9.75, 7.685], [9.631, 9.265, 0.537], [7.501, 4.02, 0.303], [1.358, 3.992, 9.328], [5.802, 6.891, 0.526], [7.987, 6.91, 9.06], [2.642, 8.537, 0.651], [7.158, 5.425, 5.137], [7.43, 9.96, 2.704], [2.101, 8.684, 7.184], [1.478, 8.851, 3.782], [0.486, 6.746, 0.565], [5.504, 5.16, 8.42], [9.464, 1.817, 9.241], [4.428, 9.504, 3.173]], "B": [[5.509, 9.098, 9.967], [2.946, 1.515, 3.976], [10.213, 4.591, 1.394], [4.372, 5.46, 6.001], [5.783, 0.556, 8.13], [3.852, 3.643, 3.782], [3.316, 5.641, 10.225], [2.317, 3.409, 1.954], [9.082, 9.74, 4.937], [0.554, 1.877, 4.357], [2.204, 9.918, 9.025], [3.734, 8.705, 5.581]], "Ca": [[3.302, 6.493, 3.083], [7.669, 1.929, 4.944], [5.428, 1.619, 1.241], [3.147, 2.389, 7.002], [6.369, 8.043, 6.415], [8.991, 7.07, 3.245]], "O": [[2.406, 0.133, 0.037], [1.336, 7.109, 4.007], [2.456, 9.202, 5.306], [0.781, 2.354, 5.595], [3.153, 5.694, 5.364], [3.043, 4.248, 2.787], [0.096, 5.832, 2.044], [3.865, 8.283, 6.86], [6.092, 3.705, 1.299], [5.283, 6.375, 2.114], [1.617, 3.964, 7.637], [0.916, 7.411, 6.74], [0.24, 5.004, 10.199], [2.88, 2.237, 1.536], [4.725, 8.625, 4.663], [5.136, 3.906, 3.841], [4.421, 4.664, 7.119], [10.155, 0.824, 1.253], [2.899, 4.381, 10.035], [0.878, 2.314, 9.606], [4.046, 0.872, 3.601], [2.92, 8.808, 2.56], [10.074, 9.228, 4.167], [2.515, 6.603, 0.596], [8.968, 3.908, 1.537], [7.309, 5.878, 0.221], [0.08, 5.192, 5.801], [7.466, 5.274, 3.451], [5.795, 9.719, 2.206], [2.145, 8.531, 9.029], [7.465, 1.453, 2.573], [9.395, 0.037, 9.139], [5.042, 1.445, 7.513], [9.424, 7.584, 9.99], [0.986, 3.526, 1.741], [9.675, 2.065, 3.677], [8.214, 6.809, 5.447], [0.888, 8.456, 1.176], [8.552, 8.038, 7.637], [4.443, 8.474, 0.312], [5.495, 6.02, 5.449], [5.435, 0.13, 9.482], [4.59, 5.935, 9.772], [1.641, 1.1, 3.787], [8.474, 8.946, 1.822], [7.511, 3.949, 6.009], [9.274, 0.05, 6.163], [6.875, 10.198, 7.541], [9.257, 2.84, 7.733], [7.765, 9.75, 4.457], [3.18, 2.753, 4.611], [8.919, 5.555, 8.041], [2.101, 0.196, 7.795], [6.71, 3.912, 8.851], [6.505, 6.487, 7.991], [6.607, 8.285, 9.909], [8.17, 2.274, 0.044]]}}, "structure_relaxed_by_dft": {"cubic_cell_side_angstrom": 10.264, "positions_angstrom": {"Al": [[7.984, 4.092, 7.666], [8.975, 2.097, 1.876], [0.259, 3.632, 6.619], [1.465, 1.451, 0.786], [9.436, 6.692, 6.764], [1.473, 6.218, 5.498], [6.055, 4.854, 2.592], [8.566, 9.749, 7.685], [9.622, 9.253, 0.532], [7.504, 4.022, 0.298], [1.353, 3.984, 9.323], [5.793, 6.887, 0.529], [7.972, 6.918, 9.059], [2.64, 8.529, 0.652], [7.169, 5.428, 5.131], [7.419, 9.95, 2.689], [2.108, 8.683, 7.181], [1.47, 8.872, 3.794], [0.478, 6.741, 0.552], [5.506, 5.167, 8.424], [9.473, 1.812, 9.226], [4.428, 9.496, 3.161]], "B": [[5.518, 9.095, 9.997], [2.936, 1.505, 3.966], [10.205, 4.59, 1.401], [4.377, 5.46, 5.998], [5.782, 0.565, 8.168], [3.858, 3.648, 3.77], [3.312, 5.629, 10.236], [2.324, 3.427, 1.952], [9.062, 9.742, 4.936], [0.542, 1.864, 4.342], [2.221, 9.925, 9.022], [3.743, 8.694, 5.579]], "Ca": [[3.308, 6.509, 3.095], [7.646, 1.965, 4.874], [5.418, 1.629, 1.235], [3.177, 2.416, 6.996], [6.369, 8.048, 6.403], [9.007, 7.071, 3.256]], "O": [[2.422, 0.135, 0.043], [1.34, 7.122, 4.014], [2.457, 9.191, 5.315], [0.771, 2.352, 5.577], [3.153, 5.685, 5.361], [3.064, 4.272, 2.771], [0.089, 5.837, 2.04], [3.878, 8.279, 6.863], [6.101, 3.704, 1.303], [5.288, 6.374, 2.125], [1.617, 3.963, 7.632], [0.926, 7.394, 6.756], [0.237, 5.004, 10.186], [2.882, 2.237, 1.557], [4.725, 8.606, 4.645], [5.149, 3.888, 3.834], [4.426, 4.667, 7.123], [10.154, 0.814, 1.254], [2.89, 4.365, 10.05], [0.884, 2.306, 9.611], [4.043, 0.855, 3.618], [2.908, 8.82, 2.558], [10.061, 9.226, 4.175], [2.513, 6.597, 0.602], [8.961, 3.905, 1.541], [7.298, 5.874, 0.217], [0.079, 5.19, 5.798], [7.478, 5.271, 3.448], [5.785, 9.717, 2.179], [2.158, 8.532, 9.023], [7.457, 1.447, 2.551], [9.39, 0.03, 9.142], [5.035, 1.468, 7.573], [9.413, 7.578, 9.979], [0.989, 3.531, 1.746], [9.662, 2.059, 3.656], [8.218, 6.812, 5.447], [0.885, 8.45, 1.156], [8.548, 8.038, 7.629], [4.444, 8.446, 0.319], [5.503, 6.013, 5.439], [5.44, 0.137, 9.524], [4.592, 5.912, 9.786], [1.631, 1.071, 3.787], [8.472, 8.939, 1.82], [7.514, 3.948, 6.0], [9.246, 0.061, 6.164], [6.86, 10.189, 7.574], [9.268, 2.841, 7.728], [7.743, 9.756, 4.444], [3.164, 2.755, 4.585], [8.895, 5.556, 8.035], [2.115, 0.203, 7.788], [6.711, 3.916, 8.846], [6.481, 6.511, 7.994], [6.62, 8.282, 9.93], [8.185, 2.282, 0.03]]}}, "run_times": ["melt and quench on the learned potential PET-MAD-S 1.6 (with VASP's single points, to correct its pressure), 6 runs (97 to 102 atoms): 5,589 to 6,429 s each on 4 vCPUs (AMD EPYC).", "r²SCAN+rVV10 relaxation in VASP, 6 runs (97 to 102 atoms): 194 to 760 s each on 16 vCPUs (AMD EPYC, Intel Xeon).", "r²SCAN response to a field in VASP, 4 runs (97 to 102 atoms): 1,021 to 1,545 s each on 16 vCPUs (AMD EPYC).", "r²SCAN+rVV10 force constants in VASP, 4 runs (97 to 102 atoms): 460 to 648 s each on 16 vCPUs (AMD EPYC, Intel Xeon).", "r²SCAN+rVV10 elastic constants in VASP, 6 runs (97 to 102 atoms): 667 to 984 s each on 16 vCPUs (AMD EPYC, Intel Xeon).", "HSE06 levels in VASP, 4 runs (97 to 102 atoms): 151 to 230 s each on 16 vCPUs (AMD EPYC).", "r²SCAN optical spectrum in VASP, 4 runs (97 to 102 atoms): 513 to 798 s each on 16 vCPUs (AMD EPYC, Intel Xeon)."]}